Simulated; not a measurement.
{"formula": "Ba3GeS5", "space_group": "Pnma", "property": "relaxed structure and ground state", "method": {"name": "HSEsol", "program": "dft", "in_general": "The crystal is relaxed with density functional theory in a plane-wave PAW code, using HSEsol, a hybrid of PBEsol with a quarter of exact exchange at short range, with spin. DFT starts from a learned potential's guess (PET-MAD or PET-OMat) where that lies near the starting structure, and from the starting structure too where the guess goes far. A few collinear magnetic orders are tried wherever a moment survives, and the relaxation keeps the starting symmetry unless such an order lowers it. All this is at 0 K, for perfectly ordered crystals, without zero-point energy, spin–orbit coupling, a Hubbard U or long-range dispersion forces. Here r²SCAN relaxes each crystal first and searches its magnetic orders. HSEsol then relaxes it again on a coarser k-mesh, and its energy is corrected to the usual mesh by the change that r²SCAN shows between the two. In HSE06, where we tested it, that leaves an error of about 2 meV per atom in an insulator, and up to 20 in a metal. Where both functionals give a crystal no moments and a gap of over 0.15 eV, and r²SCAN shows that the coarser mesh displaces its structure, that is corrected in the same way.", "caveats": ["HSEsol keeps HSE06's screening length, which HSE06's authors chose partly by its agreement with 13 solids' measured band gaps, and this crystal may have been among them."]}, "structure": {"cell": {"a": 11.9, "b": 9.493, "c": 8.543}, "sites": [["Ba", "4c", 0.02, 0.25, 0.114], ["Ba", "8d", 0.1826, 0.0181, 0.5764], ["Ge", "4c", 0.4012, 0.25, 0.8046], ["S", "4c", 0.2188, 0.25, 0.8485], ["S", "4c", 0.2652, 0.25, 0.3172], ["S", "4c", 0.4993, 0.25, 0.0197], ["S", "8d", 0.0549, 0.5594, 0.1782]], "relaxed_in": "HSEsol", "starting_structure": "a measured one from the Crystallography Open Database", "before_relaxation": {"space_group": "Pnma", "cell": {"a": 12.053, "b": 9.55, "c": 8.598}, "sites": [["Ba", "4c", 0.0215, 0.25, 0.1114], ["Ba", "8d", 0.1808, 0.0182, 0.5771], ["Ge", "4c", 0.4008, 0.25, 0.805], ["S", "4c", 0.2196, 0.25, 0.851], ["S", "4c", 0.2664, 0.25, 0.3186], ["S", "4c", 0.4972, 0.25, 0.0214], ["S", "8d", 0.0571, 0.5592, 0.1806]]}}, "values": {"volume_Å3_per_atom": 26.81, "density_g_per_cm3": 4.44, "formation_energy_eV_per_atom": -1.815, "band_gap_eV": 3.16, "least_direct_gap_eV": 3.27, "magnetic_order": "none"}, "measured": ["Measured at an unlisted temperature: a = 12.053 Å, b = 9.550 Å and c = 8.598 Å (Pan et al., Journal of Solid State Chemistry, 2014; COD 1562237). The relaxed volume is 2.5% smaller. In the measured cell, the relaxed fractional coordinates put every atom within 0.04 Å of its measured place."], "notes_on_the_results": {"notes": ["Relaxed Ba₃GeS₅: space group Pnma, 36 atoms in the primitive cell, 26.81 Å³ per atom, 4.44 g/cm³", "Neighbours: Ba1 has 8 S at 3.02 to 3.40 Å [BaS₈ triangular dodecahedron]. Ba2 has 9 S at 3.21 to 3.80 Å and 1 Ge at 3.59 Å. Ge has 4 S (2 at 2.17, 1 at 2.18 and 1 at 2.20 Å) [GeS₄ tetrahedron]. S1 and S3 have 1 Ge at 2.18 to 2.20 Å and 5 Ba at 3.14 to 3.41 Å. S2 has 6 Ba at 3.09 to 3.40 Å. S4 has 1 Ge at 2.17 Å and 5 Ba at 3.02 to 3.80 Å.", "Formation energy: −1.815 eV per atom, from bcc Ba (space group Im-3m), Ge (space group Fd-3m) and orthorhombic S₈ (space group Fddd).", "Magnetism: no moments.", "r²SCAN had relaxed the crystal to 27.99 Å³ per atom.", "Band gap (HSEsol): 3.16 eV, indirect, from Γ to a point near k = (0, 0, 0.42). The least direct gap is 3.27 eV, at Γ. On this structure r²SCAN's gap is 2.58 eV, and its least direct gap is 2.68 eV. Here k is in the reciprocal axes of the conventional cell."]}, "run_times": {"this_calculation": ["The learned potential PET-MAD, first guess at the structure, which DFT may not use (36 atoms): 13 s on 4 vCPUs (AMD EPYC).", "r²SCAN single point, 3 runs (36 atoms): from 14 s (8 k-points) to 1.8 min (54 k-points) on 4 vCPUs, summing to 2.8 min.", "r²SCAN single point (36 atoms, 54 k-points): 12 s on 16 vCPUs (AMD EPYC).", "r²SCAN relaxation (36 atoms, 12 k-points, 5 steps): 45 s on 4 vCPUs (Intel Xeon 6975P-C).", "HSEsol relaxation (36 atoms, 8 k-points, 8 steps): 16 min on 32 vCPUs (Intel Xeon).", "r²SCAN single point with band energies, 3 runs (36 atoms, 12 k-points): from 22 s (bands at 7 k-points) to 1.7 min (bands at 48 k-points) on 4 vCPUs, summing to 2.9 min.", "HSEsol single point with band energies (36 atoms, 8 k-points, bands at 2 k-points): 2.7 min on 32 vCPUs (AMD EPYC).", "Together these used 10 vCPU-hours."]}}